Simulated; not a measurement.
{"formula": "HfIrGe", "space_group": "Pnma", "property": "plasma frequency and Fermi velocity", "method": {"name": "r²SCAN", "program": "The DFT code and BoltzTraP2 26.3.1", "known_error": "In our tests on 28 metals, its plasma frequencies missed the measured ones by 13% in the median and were mostly too high, most of all in the magnets Fe and FeSn, at 1.7 and 2.6 times the measured."}, "notes": ["BoltzTraP2 interpolated the bands from 184 irreducible k-points. The sums over the Fermi surface are at 300 K, without spin–orbit coupling. The plasma frequency is Drude's, unscreened. All electrons are taken to have one mean free path λ, which isn't calculated. Correlations that make electrons heavier are left out."], "values": {"plasma_frequency_eV": 2.78, "rms_fermi_velocity_1e5_m_per_s": 2.88, "resistivity_times_mean_free_path_1e-16_ohm_m2": 19.6, "lowest_plasma_frequency_eV": 2.51, "highest_plasma_frequency_eV": 3.24, "resistivity_times_mean_free_path_along_best_axis_1e-16_ohm_m2": 15.4, "resistivity_times_mean_free_path_along_worst_axis_1e-16_ohm_m2": 24.8}, "structure": {"cell": {"a": 6.512, "b": 4.022, "c": 7.528}, "sites": [["Hf", "4c", 0.0219, 0.25, 0.1862], ["Ir", "4c", 0.1539, 0.25, 0.5649], ["Ge", "4c", 0.2687, 0.25, 0.8814]], "relaxed_in": "r²SCAN", "starting_structure": "a calculated one from the Materials Project"}, "ground_state": {"method": "r²SCAN", "program": "dft", "energy_above_hull_meV_per_atom": 0, "magnetic_order": "none"}, "notes_on_the_results": {"notes": ["The plasma frequency is 3.24 eV along c, 2.52 along b and 2.51 along a, with a root mean square of 2.78. On their own k-mesh, these sums have 0.58 states per eV and atom at the Fermi level.", "The resistivity times λ is 15.4 × 10⁻¹⁶ Ω m² along c, 21.0 along b and 24.8 along a, with a harmonic mean of 19.6.", "The remaining notes are on the crystal's structure and ground state.", "An estimate puts this formula's other structure higher. It rests on a stored DFT result in the DFT code's r²SCAN."]}, "run_times": {"this_property": ["r²SCAN single point with band energies, 3 runs (12 atoms, 224 k-points): from 12 s (bands at 78 k-points) to 22 s (bands at 320 k-points) on 16 vCPUs (AMD EPYC), summing to 53 s.", "BoltzTraP2, band interpolation and Boltzmann transport, 2 runs (12 atoms, 4 bands): 3 s (78 irreducible k-points) and 3 s (184 irreducible k-points) on 4 vCPUs (AMD EPYC).", "Together these used 15 vCPU-minutes."]}}